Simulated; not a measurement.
{"formula": "C5H5AgClN3O3", "space_group": "P2_12_12", "property": "point defect", "of": {"defect": "F on O's site", "site": ["O", "4c", 0.1268, 0.3969, 0.5315]}, "method": {"name": "HSE06 supercell at one k-point, with the atoms held where r²SCAN+rVV10 left them after a search in PBEsol, and corrected for its size", "program": "VASP 6.6.1, with our DFT code for the band gap and the permittivities, and pydefect 0.10.1 for the correction"}, "notes": ["Charges from +3 to −1 were calculated, in a supercell of 144 atoms whose images lie 11.2 Å apart. There, at one mean-value k-point, away from Γ, VASP relaxed 17 defect structures with PBEsol, and then, with r²SCAN+rVV10, the best at each charge that the defect held. A relaxation stops, often at its first step in the second functional, once it is predicted to gain under 4 meV more in the first or 8 meV in the second, and that gain is counted. One that runs out of steps may have up to 50 meV left. The size correction (after Kumagai and Oba) uses a static permittivity taken as 4.1 to 4.6 by axis. In our DFT code's perturbation theory with r²SCAN a polar vibration is too near zero in frequency to fix the permittivity, and that vibration is taken as real and very soft. Of three sites it is on the one that is lowest at a charge of +1, by 0.04 and 0.21 eV in PBEsol. Its other charges were started only there, and on another site its levels may differ.", "Only the nearest neighbours are listed, so longer bonds may be left out.", "The remaining notes are on the crystal's structure and ground state.", "r²SCAN+rVV10 puts Cu's and Ag's filled d levels too high, so such a compound's gap is typically 0.6 to 1.1 eV too narrow, and can close."], "caution": "Some of these results are doubtful; see the notes after them.", "structure": {"cell": {"a": 7.677, "b": 13.062, "c": 8.171}, "sites": [["Ag", "4c", 0.1007, 0.2337, 0.2965], ["C", "4c", 0.085, 0.6528, 0.009], ["C", "4c", 0.1618, 0.5817, 0.2548], ["C", "4c", 0.1869, 0.5847, 0.9178], ["C", "4c", 0.2238, 0.0101, 0.9927], ["C", "4c", 0.2357, 0.0094, 0.8235], ["O", "4c", 0.1268, 0.3969, 0.5315], ["O", "4c", 0.1245, 0.9058, 0.3423], ["O", "4c", 0.1791, 0.7773, 0.5021], ["N", "4c", 0.0718, 0.6521, 0.1702], ["N", "4c", 0.2061, 0.5954, 0.7494], ["N", "4c", 0.2272, 0.86, 0.4376], ["H", "4c", 0.0949, 0.6162, 0.6902], ["H", "4c", 0.1461, 0.5834, 0.3861], ["H", "4c", 0.1465, 0.9537, 0.0575], ["H", "4c", 0.1678, 0.9517, 0.7526], ["H", "4c", 0.2599, 0.5314, 0.698], ["Cl", "4c", 0.0298, 0.2536, 0.9042]], "relaxed_in": "r²SCAN+rVV10", "starting_structure": "a measured one from the Crystallography Open Database"}, "values": {"host_band_gap_eV": 3.72, "stable_charges": [1, 0, -1], "transition_levels": [{"charges": "+1/0", "above_valence_band_eV": 0.41, "below_conduction_band_eV": 3.31}, {"charges": "0/-1", "above_valence_band_eV": 1.03, "below_conduction_band_eV": 2.69}]}, "ground_state": {"method": "r²SCAN+rVV10", "program": "our DFT code", "energy_above_hull_meV_per_atom": 459, "magnetic_order": "none"}, "notes_on_the_results": {"notes": ["VASP then ran HSE06 on three of the defect's structures and on the perfect cell, with the atoms held. Those are the states that were stable in r²SCAN or might become so, and the hybrid hasn't tested any other charge. The valence-band top is the perfect cell's highest level, moved by r²SCAN's step from its k-point to the true top, and the gap of 3.7 eV is HSE06's by our DFT code.", "As the Fermi level rises through the gap, the defect's charge goes from +1 to 0, then −1. (+1/0) lies 0.41 eV above the valence-band top and 3.31 eV below the conduction-band bottom. (0/−1) lies 1.03 eV above the valence-band top and 2.69 eV below the conduction-band bottom.", "Counting from the valence-band top, the study from r²SCAN+rVV10's energies, in the same gap, has (+1/0) at 0.24 eV; (0/−1) at 1.23 eV.", "At a charge of +1, it has 1 N at 1.53 Å, where O had 1 N at 1.25 Å, and lies 0.4 Å off the site, and 2 O atoms have moved 0.7 to 0.8 Å off their sites. At a charge of 0, with one unpaired electron and 74% of the atoms' spin on one N and two O, it has 2 H at 1.60 Å, where O had 1 N at 1.25 Å (of which 1 N is now 2.25 Å away), and lies 0.6 Å off the site, and one O atom has moved 0.9 Å away from the defect's site. At a charge of −1, it has 1 H at 1.20 Å, where O had 1 N at 1.25 Å (of which 1 N is now 2.77 Å away), and lies 1.1 Å off the site, and one N atom has moved 1.0 Å off its site.", "At a charge of 0, HSE06 leaves a force of 1.7 eV/Å, net of any in the perfect cell, on an atom, so that state might gain up to some tenths of an eV by relaxing.", "In the study in r²SCAN, the last hole at a charge of +1 is bound hardly more deeply, if at all, than one that traps itself in the perfect crystal, which gains 0.68 eV with its self-interaction avoided. So it may belong or pass to the host, and that charge may not be stable. HSE06 often makes so wide a gap too narrow, by a few tenths of an eV or, in the widest, by over 2 eV, so levels may lie further from one edge or both than is given, and one just inside the true gap may be missed.", "The remaining notes are on the crystal's structure and ground state.", "Its volume ends 5% smaller than in the measured structure from which it began. The calculation leaves out thermal and zero-point expansion."], "on_the_method": {"known_error": "Twenty donors' levels were 0.13 eV from measured ones on average, but the eight deeper than 0.1 eV were 0.3 off and the worst 1.2."}}, "run_times": {"this_property": ["Our DFT code, r²SCAN single point, 2 runs (72 atoms): 15 s (18 k-points) and 33 s (75 k-points) on 16 vCPUs (AMD EPYC).", "Our DFT code, r²SCAN single point with band energies, 4 runs (72 atoms): from 19 s (18 k-points, bands at 7 k-points) to 28 s (18 k-points, bands at 20 k-points) on 16 vCPUs (AMD EPYC), summing to 1.7 min.", "Our DFT code, HSE06 single point with band energies (72 atoms, 8 k-points, bands at 3 k-points): 4.2 min on 32 vCPUs (AMD EPYC).", "Our DFT code, r²SCAN DFPT Γ-point phonons, permittivity and Born charges with their ground state (72 atoms, 18 k-points, further k-points of its own for the field's response): 9.2 min on 16 vCPUs (AMD EPYC).", "pydefect, finite-size charge corrections, 20 runs: 2 to 4 s each on 4 vCPUs, summing to 59 s.", "Its runs, timed or not, include those on the perfect crystal, and the semilocal search for the defect's structures."]}}